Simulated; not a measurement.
{"formula": "Ba2Bi2CuMgF14", "space_group": "C2/c", "property": "refractive index and optical absorption", "method": {"name": "r²SCAN by independent particles, moved to HSE06's gap, without excitons, local fields, phonons or spin–orbit coupling", "program": "dft", "known_error": "We have no test on magnets, and in our tests on 54 other crystals with direct gaps over 1.2 eV, it missed the refractive index measured below the gap by 3% on average."}, "notes": ["The onsets share the error of HSE06's gap. In our tests on 44 magnetic insulators of 3d metals, HSE06 missed the measured gap, mostly an edge of absorption, by 0.7 eV on average, and was usually too wide.", "Coordinates of k are in the reciprocal axes of the conventional cell.", "The remaining notes are on the crystal's structure and ground state.", "r²SCAN can choose the wrong magnetic order, or give one to a crystal that really has none."], "caution": "Some of these results are doubtful; see the notes after them.", "structure": {"cell": {"a": 14.397, "b": 5.146, "c": 16.372, "beta": 91.06}, "sites": [["Ba", "8f", 0.1806, 0.4123, 0.3692], ["Bi", "8f", 0.1085, 0.4526, 0.121], ["Cu", "4a", 0, 0, 0], ["Mg", "4e", 0, 0.9417, 0.25], ["F", "8f", 0.0165, 0.3331, 0.8278], ["F", "8f", 0.028, 0.1371, 0.3948], ["F", "8f", 0.0721, 0.3095, 0.9831], ["F", "8f", 0.1022, 0.1729, 0.2372], ["F", "8f", 0.1432, 0.1842, 0.5555], ["F", "8f", 0.1766, 0.3272, 0.7206], ["F", "8f", 0.2414, 0.1129, 0.8998]], "relaxed_in": "r²SCAN", "starting_structure": "a calculated one from the Materials Project"}, "values": {"refractive_index_at_long_wavelengths": 1.56, "electronic_permittivity": 2.43, "refractive_index_at_589_nm": 1.57, "birefringence_at_long_wavelengths": 0.005, "birefringence_at_589_nm": 0.005, "abbe_number": 76, "onset_of_direct_absorption_at_1_per_μm_eV": 7.26, "onset_above_band_gap_eV": 2.49, "onset_of_direct_absorption_at_10_per_μm_eV": 8.1, "direct_absorption_at_589_nm_per_μm": 0, "efficiency_of_an_ideal_solar_cell_0.5_μm_thick_by_direct_absorption_percent": 0.0}, "ground_state": {"method": "r²SCAN", "program": "dft", "energy_above_hull_meV_per_atom": 65, "magnetic_order": "ferromagnetic", "kind_of_order_is_decided_in_this_method": false}, "notes_on_the_results": {"notes": ["Every transition is moved up by 2.87 eV, which makes the least direct gap 4.80 eV, as in HSE06. The band gap in HSE06 is 4.77 eV, and without phonons nothing is absorbed between the two.", "The transition across r²SCAN's least direct gap, at the zone-boundary point k = (1, 0, 0), is forbidden or nearly so: its Kane energy 2|p|²/m is under 0.01 eV. No transition at that point up to 3.0 eV higher has a mean Kane energy of 1 eV.", "Direct absorption that is under 1 per μm, but can still matter in a thick piece, begins at the least direct gap of 4.80 eV.", "Some polarisation reaches 1 per μm at 5.63 eV, but from 5.76 to 6.99 eV none does, and only at 7.35 eV do they all. The first polarisation lies at 8° from c and the last at 10° from a, 72° apart. In between, the strongest absorption falls back to 0.00 per μm, at 6.08 eV.", "Up to 12 eV, the mean ε₂, smoothed by 0.1 eV, has peaks of 1.5 at 8.7 eV and 3.1 at 10.2 eV.", "The shift exceeds the gap that it corrects, so the strength of the absorption near the edge is uncertain. Where that absorption is strong, the index is uncertain too, even at long wavelengths. In a magnet one shift for all transitions is crude, and those within an ion's own shell, which colour many such crystals, are missing. If p, d or f levels of Bi form a band edge, spin–orbit coupling mixes them, which can brighten a weak or forbidden transition, though not one that parity forbids, and can shrink the spread between polarisations.", "A weaker band lies below the main absorption, and the onset at 1 per μm may be either's.", "The remaining notes are on the crystal's structure and ground state.", "The magnetic order is undecided, since the lowest states are too close to rank with confidence.", "Without a U, the gap in r²SCAN of a compound with moments on an open d shell can be several times too narrow."]}, "run_times": {"this_property": ["HSE06 single point with band energies (40 atoms, 15 k-points, bands at 5 k-points, spin-polarised): 2.2 min on 32 vCPUs (Intel Xeon).", "r²SCAN single point with independent-particle optics (40 atoms, 80 k-points, 40-point k-mesh for the optics, 324 bands, k·p interpolation between the k-points, spin-polarised): 5.2 min on 16 vCPUs (Intel Xeon).", "r²SCAN single point with independent-particle optics (40 atoms, 80 k-points, 1 k-point for the optics, 78 empty bands, spin-polarised): 91 s on 16 vCPUs (AMD EPYC).", "Together these used 3.0 vCPU-hours."]}}